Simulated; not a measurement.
{"formula": "TaRh3", "space_group": "Pm-3m", "property": "relaxed structure and ground state", "method": {"name": "r²SCAN", "program": "VASP 6.6.1", "in_general": "The crystal is relaxed with density functional theory in VASP, a plane-wave PAW code, using r²SCAN, a meta-GGA functional, with spin. DFT starts from a learned potential's guess (PET-MAD or PET-OMat) where that lies near the starting structure, and from the starting structure too where the guess goes far. A few collinear magnetic orders are tried wherever a moment survives, and the relaxation keeps the starting symmetry unless such an order lowers it. All this is at 0 K, for perfectly ordered crystals, without zero-point energy, spin–orbit coupling, a Hubbard U or long-range dispersion forces. VASP gives the energies, forces and stresses, and our own optimiser moves the atoms and the cell, with the stress corrected for the finite cutoff."}, "structure": {"cell": {"a": 3.864}, "sites": [["Ta", "1a", 0, 0, 0], ["Rh", "3c", 0, 0.5, 0.5]], "relaxed_in": "r²SCAN", "starting_structure": "a measured one from the Crystallography Open Database", "before_relaxation": {"space_group": "Pm-3m", "cell": {"a": 3.86}, "sites": [["Ta", "1a", 0, 0, 0], ["Rh", "3c", 0, 0.5, 0.5]]}}, "values": {"volume_Å3_per_atom": 14.42, "density_g_per_cm3": 14.1, "formation_energy_eV_per_atom": -0.65, "cohesive_energy_eV_per_atom": 6.69, "band_gap_eV": 0.0, "magnetic_order": "none"}, "measured": ["Measured at an unlisted temperature: a = 3.860 Å (Transactions of the American Institute of Mining, Metallurgical and Petroleum Engineers 215, 976, 1959; COD 1537859). The relaxed volume is 0.3% larger."], "notes_on_the_results": {"notes": ["Relaxed TaRh₃: space group Pm-3m, 4 atoms in the primitive cell, 14.42 Å³ per atom, 14.10 g/cm³", "Neighbours: Ta has 12 Rh at 2.73 Å [cuboctahedron]. Rh has 4 Ta at 2.73 Å and 8 Rh at 2.73 Å [cuboctahedron]. The shortest Ta–Ta distance is 3.86 Å.", "Formation energy: −0.650 eV per atom, from bcc Ta (space group Im-3m) and fcc Rh (space group Fm-3m).", "Cohesive energy: 6.69 eV per atom, from free atoms. The elements' own are Ta 7.90, Rh 5.42. These all leave out spin–orbit coupling, which usually lowers a free atom's energy more than a bound one's, and so would probably lower the crystal's cohesive energy by up to about 0.25 eV per atom.", "Magnetism: no moments. No lower state came from starting with parallel spins. The first, coarse run had moments, which died in the relaxation.", "Band gap (r²SCAN): none, so it is a metal. The density of states at the Fermi level, averaged over about 0.1 eV, is 0.47 per eV per atom."]}, "run_times": {"this_calculation": ["VASP, r²SCAN single point, 3 runs (4 atoms, light settings): from 31 s (5×5×5 k-mesh, spin-polarised) to 63 s (500 k-points, spin-polarised) on 4 vCPUs (AMD EPYC), summing to 2.2 min.", "The learned potential PET-OMat, finite-difference Hessian to precondition DFT's relaxation, 3 runs (4 atoms): 7 to 10 s each on 4 vCPUs (AMD EPYC), summing to 24 s.", "VASP, r²SCAN relaxation, 2 runs (4 atoms, 500 k-points, spin-polarised, 2 steps): 2.1 to 2.2 min each on 4 vCPUs (AMD EPYC).", "VASP, r²SCAN relaxation (4 atoms, 2,048 k-points, 2 steps): 69 s on 16 vCPUs (AMD EPYC).", "VASP, r²SCAN single point with band energies (4 atoms, 686 k-points, bands at 85 k-points): 83 s on 4 vCPUs (AMD EPYC).", "Together these used 51 vCPU-minutes."]}}